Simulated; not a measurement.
{"formula": "In2Se2S", "space_group": "C2/m", "property": "point defect", "of": {"defect": "Se on S's site"}, "method": {"name": "r²SCAN+rVV10 supercell at one k-point, searched from several starting structures in PBEsol, corrected for its size, and set against HSE06's band edges", "program": "VASP 6.6.1, with our DFT code for the band edges and the permittivity, and pydefect 0.10.1 for the correction"}, "notes": ["Charges from +2 to −2 were calculated, in a supercell of 50 atoms whose images lie 10.4 Å apart. There, at one mean-value k-point, away from Γ, VASP relaxed 16 defect structures with PBEsol, and then, with r²SCAN+rVV10, the best at each charge that the defect held. A relaxation stops, often at its first step in the second functional, once it is predicted to gain under 4 meV more in the first or 8 meV in the second, and that gain is counted. One that runs out of steps may have up to 50 meV left. The size correction (after Kumagai and Oba) uses a static permittivity of 8.2 to 15.2 by axis.", "An electron that might trap itself beside it wasn't sought. Only the nearest neighbours are listed, so longer bonds may be left out.", "The remaining notes are on the crystal's structure and ground state.", "The gap in r²SCAN+rVV10 is typically 20 to 30% too narrow, by our tests."], "caution": "Some of these results are doubtful; see the notes after them.", "values": {"stable_charges": null, "transition_levels": null, "formation_energy_with_fermi_level_at_valence_band_top_eV": null, "formation_energy_with_fermi_level_in_mid_gap_eV": null}, "structure": {"cell": {"a": 20.118, "b": 3.967, "c": 6.797, "beta": 88.14}, "sites": [["In", "4i", 0.1189, 0, 0.4444], ["In", "4i", 0.3357, 0, -0.0011], ["Se", "4i", 0.1009, 0, 0.8141], ["Se", "4i", 0.4396, 0, 0.7226], ["S", "4i", 0.2209, 0, 0.2099]], "relaxed_in": "r²SCAN+rVV10", "starting_structure": "a calculated one from the Alexandria database"}, "ground_state": {"method": "r²SCAN+rVV10", "program": "our DFT code", "energy_above_hull_meV_per_atom": 45, "magnetic_order": "none"}, "notes_on_the_results": {"notes": ["The band edges are HSE06's, by our DFT code, 2.0 eV apart. Aligned by the mean electrostatic potential, HSE06's valence-band top lies 0.28 eV below r²SCAN+rVV10's, and its conduction-band bottom 0.16 eV above r²SCAN+rVV10's, whose gap is 1.55 eV with the supercell's settings. Unless it is said below, a deep level stays put while those edges move, so its depth changes by that edge's shift.", "The defect's levels aren't settled, since at a charge of −2 the whole cell rearranged. Started from the same rearrangement, the perfect supercell falls by 0.98 eV in PBEsol, so at the search's rough settings the crystal itself isn't stable.", "The study goes on without counting those runs of the defect, so none of the numbers below is settled. That leaves no calculated state at a charge of −2, though one there may be stable. It may lie far lower, so any formation energy below may be far too high, and any charge beyond those that were calculated is a guess. As the Fermi level rises through the gap, the defect's charge goes from +1 to 0. (+1/0) lies 0.14 eV above the valence-band top and 1.85 eV below the conduction-band bottom: its hole traps itself on a pair of Se that were 4.10 Å apart. That comes from the closed shell's own orbital, counted from the band edge, which avoids the self-interaction that spreads such a carrier. This level moves with that edge, so HSE06's shift is no part of its depth. This study doesn't try the perfect crystal, which may trap a hole as deeply by itself.", "At a charge of 0, it has 4 In at 2.65 to 2.82 Å, where S had 4 In at 2.56 to 2.71 Å. At a charge of +1 the defect has the trapped hole. It is shared by two Se, which close from 4.10 to 3.14 Å and hold 43% and 30% of its orbital.", "Formation energy, not settled: −0.06 eV with the Fermi level in mid-gap (−0.20 eV at the valence-band top and −0.06 eV at the conduction-band bottom), under the conditions of growth that favour the defect most, with chemical potentials, counted from the elements at 0 K, of 0.00 eV for Se and −0.16 eV for S, in equilibrium with solid In₂S₃ from the Materials Project and solid In₂Se₃ (structure by analogy). Where the energy is below zero, the defect would form until it had moved the Fermi level. These energies put the crystal 45 meV per atom above its competing phases of other formulas, so it is taken as level with them, which narrows the chemical potentials' range or fixes them.", "At a charge of −2 at least one starting structure didn't settle, or rearranged the whole cell, and is left out.", "These further numbers aren't settled. A state at a charge of −2 isn't counted, since the whole cell rearranged. If it is counted, then by r²SCAN+rVV10's own states, at +2, 0 and −2, without the trapped one, (0/−2) lies 0.50 eV below the conduction-band bottom. A rearranged cell's energy may include the 0.98 eV that the perfect supercell gains too. The distortion that traps the hole costs 1.01 eV, so that its light would peak at 0.84 eV.", "The remaining notes are on the crystal's structure and ground state.", "The crystal's relaxation moved far from the starting structure."], "on_the_method": {"known_error": "This sort of defect wasn't checked systematically, but donors' levels deeper than 0.1 eV were 0.4 eV from measured ones on average, and anion vacancies' 0.6 eV; formation energies were 0.5 eV off for Schottky and Frenkel pairs, nearly all in halides, and a like calculation of neutral oxygen vacancies was 0.8 eV off."}}, "run_times": {"this_property": ["Our DFT code, r²SCAN single point, 2 runs (10 atoms): 8 s (36 k-points) and 16 s (144 k-points) on 4 vCPUs (AMD EPYC).", "Our DFT code, r²SCAN single point with band energies (10 atoms, 36 k-points, bands at 99 k-points): 9 s on 16 vCPUs (AMD EPYC).", "Our DFT code, r²SCAN single point with band energies, 2 runs (10 atoms, 36 k-points): 8 s (bands at 15 k-points) and 17 s (bands at 59 k-points) on 4 vCPUs (AMD EPYC).", "Our DFT code, HSE06 single point with band energies (10 atoms, 36 k-points, bands at 6 k-points): 94 s on 16 vCPUs (Intel Xeon).", "Our DFT code, r²SCAN single point with band energies (10 atoms, 100 k-points, bands at 4 k-points): 13 s on 4 vCPUs (Intel Xeon).", "Our DFT code, r²SCAN DFPT Γ-point phonons, permittivity and Born charges with their ground state (10 atoms, 60 k-points, 240-point k-mesh for the density and further k-points of its own for the field's response): 96 s on 16 vCPUs (Intel Xeon).", "pydefect, finite-size charge corrections, 23 runs: 1 to 6 s each on 4 vCPUs (AMD EPYC), summing to 70 s.", "Its runs, timed or not, include those on the perfect crystal, and any on an element, but not those behind its hull of competing phases."]}}